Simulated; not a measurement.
{"formula": "CaNiO3", "space_group": "P6_3mc", "property": "relaxed structure and formation energy", "method": {"name": "r²SCAN+U (U = 2.4 eV on Ni)", "program": "dft", "known_error": "On oxides and halides with a U in our tests, it missed measured formation enthalpies by 0.03 eV per atom and volumes by 1% on average. Its competing phases and elements may have used one too. Put on one zero, their energies agreed within 0.13 meV per atom in nine of ten, but about one magnetic run in fifty ended in another state."}, "notes": ["The hull is built from a list of measured and predicted phases of these elements, in the same method. Most of those were relaxed by a learned potential and then loosely by DFT, which in a few left the potential's cell as it was.", "The energies of the metals with a U, and of O₂, F₂ and Cl₂, each have a shift that is fitted to measured formation enthalpies.", "The formation energy is relative to fcc Ca, Ni's fitted energy and O₂'s fitted energy.", "The relaxed crystal is itself among the listed phases, one from the Materials Project.", "In a compound of low-spin Fe, Co or Ni without moments, the gap in r²SCAN+U can be too wide as well as too narrow."], "caution": "Some of these results are doubtful; see the notes after them.", "structure": {"cell": {"a": 5.205, "c": 4.783}, "sites": [["Ca", "2b", "1/3", "2/3", 0], ["Ni", "2a", 0, 0, 0.1343], ["O", "6c", 0.1569, 0.8431, 0.3804]], "relaxed_in": "r²SCAN+U (U = 2.4 eV on Ni)", "before_relaxation": {"source": "a calculated one from the Materials Project", "space_group": "P6_3mc", "cell": {"a": 5.195, "c": 4.789}, "sites": [["Ca", "2b", "1/3", "2/3", 0], ["Ni", "2a", 0, 0, 0.22], ["O", "6c", 0.1592, 0.8408, 0.4683]]}}, "values": {"formation_energy_eV_per_atom": -1.787, "energy_above_hull_meV_per_atom": 66, "band_gap_eV": 1.67, "gap_is_direct": false, "least_direct_gap_eV": 1.94, "density_g_per_cm3": 4.34, "volume_Å3_per_atom": 11.22, "magnetic_order": "none", "dimensions_of_bonding": 3, "is_polar": true, "nearest_neighbours_Å": {"Ni–O": 1.84, "Ca–O": 2.42}, "neighbours": {"Ca": "9 O (3 at 2.42 and 6 at 2.67 Å)", "Ni": "6 O (3 at 1.84 and 3 at 1.86 Å) [NiO₆ octahedron, angles 82 to 97°]", "O": "2 Ni at 1.84 and 1.86 Å (80° apart) and 3 Ca (1 at 2.42 and 2 at 2.67 Å)"}, "shortest_distances_of_other_pairs_Å": {"Ni–Ni": 2.39, "Ca–Ni": 3.07, "Ca–Ca": 3.84}, "lowest_mixture_of_other_formulas": [{"formula": "CaO2", "space_group": "C2/c", "share_of_atoms": 0.487, "formation_energy_eV_per_atom": -2.259, "structure_is_from": "OQMD"}, {"formula": "Ni7O8", "space_group": "Fm-3m", "share_of_atoms": 0.375, "formation_energy_eV_per_atom": -1.166, "structure_is_from": "our own calculations"}, {"formula": "Ca3Ni2O6", "space_group": "R-3c", "share_of_atoms": 0.138, "formation_energy_eV_per_atom": -2.285, "structure_is_by_analogy": true}], "energy_above_that_mixture_meV_per_atom": 66}, "notes_on_the_results": {"notes": ["DFT reaches this structure both by itself and after a learned potential has taken the relaxation's first steps. No distortion of lower symmetry was looked for, except any that an order of spins or orbitals brings, so the crystal may be unstable against one.", "In a separate calculation of its elastic constants at 0 K, a strain lowered the structure's energy, so it came out mechanically unstable. These values are for it undistorted.", "The crystal's relaxation moved far from the starting structure.", "Another structure of this formula, one from our own calculations in space group P6_322, lies 55 meV per atom below the crystal. That structure has a formation energy of −1.841 eV per atom and 12.2 Å³ per atom, and is listed with 10 atoms in its primitive cell. On its own mesh of k-points, that structure's gap is 2.0 eV in r²SCAN+U.", "No moments survive from a start with parallel spins.", "Occupations of the d shells' natural orbitals, out of 1 for each spin, with U = 2.4 eV on Ni: Ni, 1.00, 0.99 × 2, 0.54 × 2 in both spins.", "The band gap is indirect, from Γ to a point near k = (0.5, 0, 0.41). The least direct gap lies at Γ. Here k is in the reciprocal axes of the conventional cell."]}, "run_times": {"relaxation_and_ground_state": ["The learned potential PET-OMat, first guess at the structure, which DFT may not use (10 atoms): 9 s on 4 vCPUs (Intel Xeon).", "r²SCAN+U single point, 4 runs (10 atoms): from 6 s to 10 s (both of those: 5×5×5 k-mesh, spin-polarised) on 4 vCPUs (AMD EPYC), summing to 32 s.", "r²SCAN+U relaxation, 2 runs (10 atoms, 6 steps): 8 s (4×4×4 k-mesh) and 9 s (5×5×5 k-mesh) on 4 vCPUs (AMD EPYC).", "r²SCAN+U single point with band energies, 2 runs (10 atoms, 392 k-points): 11 s (bands at 12 k-points) and 14 s (bands at 69 k-points) on 4 vCPUs (AMD EPYC).", "Together these used 5.5 vCPU-minutes."]}}